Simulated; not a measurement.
{"material": "GaN with Dy on 8.33% of the cation sites, stress-free", "series": ["GaN with 4 X on cation sites, in a cell of 48 formula units, stress-free: the element X changes", "GaN with n Dy on cation sites, in a cell of 48 formula units, stress-free: the number n changes"], "method": "Plane-wave PAW DFT in our DFT code, with static nuclei, in a neutral periodic cell of 48 formula units, Ga44Dy4N48. Structures were searched with the learned potential PET-MAD, which also proposed the steps, and relaxed on r²SCAN+rVV10's forces at the k-point (¼, ¼, ¼). Values in r²SCAN, PBEsol and LDA are each relaxed again in that functional, on its own lattice, and HSE06's are single points on the r²SCAN+rVV10 structures. Energies, gaps and charges are taken on four k-points that include Γ, after a search for lower electronic states, which also tries spin in the main method, and in the others if the gap is narrow. A gap is between the last filled and the first empty level there, a defect's included. The smooth cutoff is centred at 570 eV, or 510 eV in HSE06. The cell's size and c/a are free, and it keeps its hexagonal shape. The cations are in one fixed quasi-random arrangement. The 4f shell of Dy is held in the core. Coordinations are Hoppe's effective ones, with their weighted bond lengths. The dopants' and vacancies' sites aren't searched again in the reversed state, so it can differ in energy. Uniform reversal is a climbing elastic band on which the columns of atoms along c are held in step. The atoms are otherwise free. A barrier is its top over the starting state. That top wasn't tested for a second unstable direction, so a lower way may lie beside it. The polarisation is half the charge that a reversal moves along c, by Berry phases. Those phases, and the images' and the reversed state's energies, are at (¼, ¼, ¼). The steepest slope is the field along c at which the band's own path would run downhill throughout. Nothing is relaxed in a field, so it only estimates the intrinsic coercive field. Real films switch by nuclei and moving walls, at lower fields. The free path holds no atoms, and its barrier depends on the cell's size. It was searched with PET-MAD, on which its way between the saddles rests. The other methods have only the saddle that is highest in the main one.", "known_errors": ["The checks against measurements give mean differences, for r²SCAN+rVV10 unless another method is named. Our marks were set beforehand. A value's is in brackets, and changes between compositions or stresses have to be within 50% of their size, with 80% going the right way.", "The polarisation, against the remanent one of AlScN, AlBN, AlYN, AlGdN, GaScN and ZnMgO films: 7% off on 15 values (mark 10%); the changes are 37% off; 6 of 6 go the right way. This met our marks.", "The steepest slope of a uniform reversal's energy against its polarisation, in stress-free cells, against alloy films' coercive fields: 4.0 times as large on 9 values (mark 50%). This missed our marks. In clamped AlScN it's 6 times. Films switch by nuclei and moving walls.", "That slope's relative changes, against those of coercive fields: the changes are 39% off; 12 of 14 go the right way. This met our marks.", "Barriers have no measured values. Other dopants weren't checked, nor the effects of vacancies.", "VASP's r²SCAN+rVV10 differs by 1% on 6 barriers (of 228 meV per formula unit on average).", "In undoped crystals, on 24 barriers (of 409 meV per formula unit on average), the differences from the RPA are 3% for r²SCAN+rVV10, 4% for r²SCAN, 8% for PBEsol, 4% for LDA and 2% for HSE06.", "The free path is searched twice, the second time harder, and the lower sound one is kept. ", "Our DFT code warns that the Berry phases' mesh is coarse, but 2×2×4 k-points changed 7 polarisations by 0.2% at most.", "Another quasi-random arrangement of the dopants changed 12 uniform barriers by 4% on average, and 19 meV per formula unit at most."], "starting_state": {"r²SCAN+rVV10": {"a_A": 3.231, "c_A": 5.214, "c_over_a": 1.614, "mean_u": 0.3792, "least_and_most_buckling_of_a_column_A": [0.49, 0.68], "volume_per_cation_site_A3": 23.57, "by_element": {"Ga": {"coordination": 4.0, "bond_A": 1.952, "bader_charge_e": 1.65}, "Dy": {"coordination": 4.0, "bond_A": 2.204, "bader_charge_e": 1.91}, "N": {"coordination": 3.9, "bond_A": 1.96, "bader_charge_e": -1.68}}}, "gap_eV": {"r²SCAN+rVV10": 2.35, "HSE06": 3.21}}, "uniform_reversal": {"by the layered hexagonal structure": {"motion": "Each buckled layer flattens, and buckles the other way.", "barrier_meV_per_formula_unit": {"r²SCAN+rVV10": 419.6, "r²SCAN": 425.8, "PBEsol": 395.0, "LDA": 410.2, "HSE06": 421.8}, "polarisation_uC_per_cm2": {"r²SCAN+rVV10": 127.5, "r²SCAN": 126.9, "PBEsol": 127.3, "LDA": 129.9}, "steepest_slope_as_a_field_there_and_back_MV_per_cm": {"r²SCAN+rVV10": [36.3, 36.4], "r²SCAN": [35.3, 35.2], "PBEsol": [34.7, 34.8], "LDA": [36.2, 36.3]}, "reversed_state's_energy_meV_per_formula_unit": {"r²SCAN+rVV10": 0.4, "r²SCAN": 0.4, "PBEsol": 0.3, "LDA": 0.3}, "r²SCAN+rVV10": {"anions'_mean_travel_against_the_cations_A": 1.26, "effective_charge_of_an_anion_over_that_travel_e": -2.98, "images": {"charge_switched_uC_per_cm2": [0.0, 6.4, 16.9, 34.4, 60.3, 92.2, 127.5, 162.7, 194.7, 220.6, 238.2, 248.6, 255.1], "energy_meV_per_formula_unit": [0.0, 19.0, 74.4, 162.5, 276.0, 378.3, 420.0, 378.9, 276.8, 163.2, 75.0, 19.5, 0.4], "largest_force_left_eV_per_A": 0.04}}, "top": {"r²SCAN+rVV10": {"a_A": 3.364, "c_A": 4.714, "c_over_a": 1.401, "mean_u": 0.5, "least_and_most_buckling_of_a_column_A": [-0.01, 0.01], "volume_per_cation_site_A3": 23.09, "by_element": {"Ga": {"coordination": 3.6, "bond_A": 1.953, "bader_charge_e": 1.69}, "Dy": {"coordination": 4.6, "bond_A": 2.232, "bader_charge_e": 1.91}, "N": {"coordination": 3.5, "bond_A": 1.962, "bader_charge_e": -1.71}}}, "gap_eV": {"r²SCAN+rVV10": 1.75, "HSE06": 2.55}}}}, "lowest_free_path_found": {"search": "PET-MAD relaxed 10 paths, towards 1 reversed state. The one that was kept, by its r²SCAN+rVV10 top, began as the route by the layered hexagonal structure, taken by single columns. It has 20 high summits in PET-MAD, of which r²SCAN+rVV10 refined 1.", "barrier_meV_per_formula_unit": {"r²SCAN+rVV10": 102.2, "r²SCAN": 95.9, "PBEsol": 95.9, "LDA": 103.1, "HSE06": 92.2}, "r²SCAN+rVV10": {"barrier_eV_per_cell": 4.91, "barrier_over_the_lowest_uniform_one": 0.24, "columns_at_the_top": {"under a fifth of the way": 10, "on their way": 1, "over four fifths of the way": 13}}, "top": {"r²SCAN+rVV10": {"a_A": 3.238, "c_A": 5.321, "c_over_a": 1.643, "mean_u": 0.5148, "least_and_most_buckling_of_a_column_A": [-0.72, 0.72], "volume_per_cation_site_A3": 24.16, "by_element": {"Ga": {"coordination": 3.9, "bond_A": 1.947, "bader_charge_e": 1.66}, "Dy": {"coordination": 4.0, "bond_A": 2.215, "bader_charge_e": 1.93}, "N": {"coordination": 3.8, "bond_A": 1.956, "bader_charge_e": -1.68}}}, "gap_eV": {"r²SCAN+rVV10": 2.13, "HSE06": 2.98}}}, "changes": {"from": "GaN, stress-free", "the barrier to uniform reversal by the layered hexagonal structure, in meV per formula unit": {"r²SCAN+rVV10": -70.6, "r²SCAN": -69.6, "PBEsol": -73.1, "LDA": -76.8, "HSE06": -67.9, "methods_agree_on_the_sign": "yes"}, "the barrier on the lowest free path found, in meV per formula unit": {"r²SCAN+rVV10": -24.0, "r²SCAN": -24.1, "PBEsol": -22.6, "LDA": -23.5, "HSE06": -24.2, "methods_agree_on_the_sign": "yes"}, "the polarisation that reverses by the layered hexagonal structure, in μC/cm²": {"r²SCAN+rVV10": -6.7, "r²SCAN": -6.6, "PBEsol": -6.4, "LDA": -6.7, "methods_agree_on_the_sign": "yes"}}, "r²SCAN+rVV10_structure_at_the_top_by_the_layered_hexagonal_structure": {"cell_A": [[10.091, 0.0, 0.0], [0.0, 11.652, 0.0], [0.0, 0.0, 9.428]], "fractional_positions": {"Ga": "0.0002 0.0020 0.9696; 0.1655 0.2511 0.9689; 0.0021 0.1673 0.2166; 0.1621 0.4170 0.2124; 0.9928 0.0014 0.4699; 0.1595 0.2519 0.4701; 0.9998 0.1676 0.7232; 0.1609 0.4175 0.7242; 0.9990 0.5000 0.9704; 0.1640 0.7507 0.9676; 0.0035 0.6667 0.2164; 0.1622 0.9159 0.2134; 0.9908 0.4989 0.4684; 0.1573 0.7519 0.4713; 0.9994 0.6648 0.7233; 0.1606 0.9163 0.7255; 0.3313 0.9996 0.9692; 0.5009 0.2440 0.9743; 0.3296 0.1690 0.2138; 0.5011 0.4092 0.2160; 0.5061 0.2469 0.4665; 0.3301 0.1633 0.7263; 0.3310 0.5020 0.9708; 0.4987 0.7521 0.9634; 0.3283 0.6734 0.2118; 0.4983 0.9219 0.2127; 0.5044 0.7535 0.4773; 0.3282 0.6736 0.7255; 0.5034 0.9172 0.7269; 0.6690 0.9989 0.9707; 0.8340 0.2480 0.9703; 0.6689 0.1640 0.2169; 0.8363 0.4089 0.2151; 0.6748 0.9988 0.4694; 0.8336 0.2481 0.4697; 0.6712 0.1587 0.7232; 0.8394 0.4149 0.7249; 0.6714 0.4983 0.9711; 0.8371 0.7521 0.9674; 0.8389 0.9213 0.2160; 0.6748 0.4969 0.4705; 0.8374 0.7521 0.4736; 0.6730 0.6705 0.7229; 0.8370 0.9171 0.7243", "Dy": "0.3316 0.9997 0.4701; 0.5042 0.4122 0.7265; 0.3284 0.5047 0.4626; 0.6671 0.6677 0.2194", "N": "0.0016 0.0050 0.2115; 0.1648 0.2510 0.2123; 0.9991 0.1643 0.4760; 0.1437 0.4109 0.4613; 0.9998 0.0021 0.7281; 0.1668 0.2519 0.7266; 0.9994 0.1680 0.9638; 0.1662 0.4174 0.9765; 0.9963 0.5016 0.2111; 0.1639 0.7500 0.2117; 0.9986 0.6619 0.4755; 0.1431 0.9106 0.4646; 0.9999 0.4992 0.7277; 0.1617 0.7531 0.7273; 0.9985 0.6661 0.9642; 0.1655 0.9169 0.9744; 0.3304 0.0026 0.2138; 0.4988 0.2441 0.2136; 0.3312 0.1874 0.4703; 0.5178 0.4095 0.4661; 0.3288 0.9961 0.7258; 0.5026 0.2259 0.7260; 0.3310 0.1660 0.9697; 0.4988 0.4147 0.9749; 0.3343 0.5026 0.2124; 0.4827 0.7619 0.2131; 0.3312 0.6917 0.4725; 0.5214 0.9125 0.4766; 0.3166 0.5091 0.7232; 0.5014 0.7493 0.7273; 0.3322 0.6683 0.9660; 0.4995 0.9191 0.9627; 0.6679 0.9976 0.2109; 0.8369 0.2452 0.2238; 0.6692 0.1623 0.4628; 0.8335 0.4132 0.4695; 0.6721 0.9963 0.7294; 0.8314 0.2488 0.7162; 0.6699 0.1656 0.9773; 0.8359 0.4123 0.9705; 0.6690 0.4808 0.2112; 0.8529 0.7604 0.2255; 0.6683 0.6639 0.4763; 0.8344 0.9172 0.4701; 0.6875 0.5088 0.7294; 0.8374 0.7535 0.7152; 0.6693 0.6688 0.9652; 0.8356 0.9162 0.9702"}}, "run_times": ["one route's r²SCAN+rVV10 relaxations and elastic bands in our DFT code, with starts and steps from PET-MAD (96 atoms): 1,577 s on 8 vCPUs (Intel Xeon).", "a search for paths with PET-MAD, and its r²SCAN+rVV10 saddles in our DFT code, 2 runs (96 atoms): 2,350 to 7,757 s each on 16 vCPUs (AMD EPYC, Intel Xeon).", "r²SCAN+rVV10 single points in our DFT code, with a search for lower electronic states and Bader charges (96 atoms): 1,019 s on 8 vCPUs (AMD EPYC).", "the phases, bands and saddle relaxed again in r²SCAN, in our DFT code, with steps from PET-MAD (96 atoms): 773 s on 8 vCPUs (Intel Xeon).", "r²SCAN single points in our DFT code, with a search for lower electronic states (96 atoms): 467 s on 8 vCPUs (Intel Xeon).", "the phases, bands and saddle relaxed again in PBEsol, in our DFT code, with steps from PET-MAD (96 atoms): 2,038 s on 8 vCPUs (Intel Xeon).", "PBEsol single points in our DFT code, with a search for lower electronic states (96 atoms): 1,463 s on 8 vCPUs (Intel Xeon).", "the phases, bands and saddle relaxed again in LDA, in our DFT code, with steps from PET-MAD (96 atoms): 608 s on 8 vCPUs (Intel Xeon).", "LDA single points in our DFT code, with a search for lower electronic states (96 atoms): 2,029 s on 8 vCPUs (Intel Xeon).", "HSE06 single points in our DFT code, with a search for lower electronic states (96 atoms): 3,660 s on 16 vCPUs (Intel Xeon).", "r²SCAN+rVV10 single points in our DFT code, with a search for lower electronic states and Berry phases (96 atoms): 551 s on 8 vCPUs (AMD EPYC 9755).", "r²SCAN single points in our DFT code, with a search for lower electronic states and Berry phases (96 atoms): 848 s on 8 vCPUs (Intel Xeon).", "PBEsol single points in our DFT code, with a search for lower electronic states and Berry phases (96 atoms): 372 s on 8 vCPUs (AMD EPYC).", "LDA single points in our DFT code, with a search for lower electronic states and Berry phases (96 atoms): 1,087 s on 8 vCPUs (Intel Xeon)."]}